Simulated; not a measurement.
{"formula": "Hg2P2Se6", "space_group": "C2/c", "property": "point defect", "of": {"defect": "Hg vacancy"}, "method": {"name": "r²SCAN+rVV10 supercell at one k-point, searched from several starting structures in PBEsol, corrected for its size, and set against HSE06's band edges", "program": "VASP 6.6.1, with our DFT code for the band edges and the permittivity, and pydefect 0.10.1 for the correction"}, "notes": ["Charges from +2 to −2 were calculated, in a supercell of 60 atoms whose images lie 11.4 Å apart. There, at one mean-value k-point, away from Γ, VASP relaxed 16 defect structures with PBEsol, and then, with r²SCAN+rVV10, the best at each charge that the defect held. A relaxation stops, often at its first step in the second functional, once it is predicted to gain under 4 meV more in the first or 8 meV in the second, and that gain is counted. One that runs out of steps may have up to 50 meV left. The size correction (after Kumagai and Oba) uses a static permittivity taken as 7.7 to 17.9 by axis. In our DFT code's perturbation theory with r²SCAN a polar vibration is too near zero in frequency to fix the permittivity, and that vibration is taken as real and very soft.", "The remaining notes are on the crystal's structure and ground state.", "The gap in r²SCAN+rVV10 is typically 20 to 30% too narrow, by our tests."], "caution": "Some of these results are doubtful; see the notes after them.", "structure": {"cell": {"a": 6.572, "b": 11.445, "c": 13.691, "beta": 98.28}, "sites": [["Hg", "8f", 0.1765, 0.0918, 0.4393], ["P", "8f", 0.206, 0.2339, 0.9168], ["Se", "8f", 0.1188, 0.4186, 0.1227], ["Se", "8f", 0.1279, 0.1996, 0.6124], ["Se", "8f", 0.2142, 0.1096, 0.1583]], "relaxed_in": "r²SCAN+rVV10", "starting_structure": "a measured one from the Crystallography Open Database"}, "values": {"stable_charges": null, "transition_levels": null, "formation_energy_with_fermi_level_at_valence_band_top_eV": null, "formation_energy_with_fermi_level_in_mid_gap_eV": null}, "ground_state": {"method": "r²SCAN+rVV10", "program": "our DFT code", "energy_above_hull_meV_per_atom": 0, "magnetic_order": "none"}, "notes_on_the_results": {"notes": ["The band edges are HSE06's, by our DFT code, 1.9 eV apart. Aligned by the mean electrostatic potential, HSE06's valence-band top lies 0.25 eV below r²SCAN+rVV10's, and its conduction-band bottom 0.24 eV above r²SCAN+rVV10's, whose gap is 1.40 eV with the supercell's settings. These values leave out spin–orbit coupling, which narrows the ground state's gap by 0.04 eV. Unless it is said below, a deep level stays put while those edges move, so its depth changes by that edge's shift.", "The defect's levels aren't settled, since at a charge of +2 the whole cell rearranged. Started from the same rearrangement, the perfect supercell gains nothing that matters in PBEsol, so the rearrangement is the defect's own, and reaches too far for this cell.", "The study goes on without counting those runs of the defect, so none of the numbers below is settled. As the Fermi level rises through the gap, the defect's charge goes from 0 to −2. (0/−2) isn't settled: at a charge of −1, its hole might trap itself in so polar a crystal, and no distortion that would trap it was calculated. Whatever that state's energy, the charges 0 and −2 cross 0.57 eV above the valence-band top and 1.33 eV below the conduction-band bottom. The charge of 0 may not be stable at all, since the state at a charge of −1 may lie lower.", "At a charge of 0, its 4 nearest Se (at first 2.60 to 2.85 Å away) move by up to 0.2 Å outwards and 0.7 Å inwards, and two Se have formed a bond of 2.53 Å. At a charge of −2, its 4 nearest Se (at first 2.60 to 2.85 Å away) move about 0.1 Å inwards.", "Formation energy, not settled: 0.76 eV with the Fermi level in mid-gap (1.53 eV at the valence-band top and −1.13 eV at the conduction-band bottom), under the conditions of growth that favour the defect most, with a chemical potential, counted from the element at 0 K, of −0.76 eV for Hg, in equilibrium with solid P₂Se₇ (structure by analogy) and solid P₂Se₃ (structure by analogy). Under the conditions that favour it least, it costs 0.47 eV more. Where the energy is below zero, the defect would form until it had moved the Fermi level.", "At a charge of +2 at least one starting structure didn't settle, or rearranged the whole cell, and is left out.", "These further numbers aren't settled. Another state at a charge of +2 isn't counted, since the whole cell rearranged. A state at a charge of −1 isn't counted, since a carrier might trap itself more deeply. If they are counted, then by r²SCAN+rVV10's own states, at +2, +1, 0, −1 and −2, (+2/0) lies 0.25 eV above the valence-band top, (0/−1) lies 0.56 eV above the valence-band top and (−1/−2) lies 0.57 eV above the valence-band top. A carrier in a wide orbital is counted from its band edge there, and moves with it from r²SCAN to HSE06. The energy of so spread a hole depends on the cell. At its one k-point, the perfect crystal's highest filled level lies 0.14 eV below the valence-band top."], "on_the_method": {"known_error": "This sort of defect wasn't checked systematically, but donors' levels deeper than 0.1 eV were 0.4 eV from measured ones on average, and anion vacancies' 0.6 eV; formation energies were 0.5 eV off for Schottky and Frenkel pairs, nearly all in halides, and a like calculation of neutral oxygen vacancies was 0.8 eV off."}}, "run_times": {"this_property": ["Our DFT code, r²SCAN single point (20 atoms, 24 k-points): 17 s on 4 vCPUs (AMD EPYC).", "Our DFT code, r²SCAN single point (20 atoms, 105 k-points): 13 s on 16 vCPUs (AMD EPYC).", "Our DFT code, r²SCAN single point with band energies, 3 runs (20 atoms): from 7 s (45 k-points, bands at 4 k-points) to 27 s (24 k-points, bands at 67 k-points) on 16 vCPUs, summing to 53 s.", "Our DFT code, r²SCAN single point with band energies, 2 runs (20 atoms, 24 k-points): 19 s (bands at 5 k-points) and 24 s (bands at 8 k-points) on 4 vCPUs (AMD EPYC).", "Our DFT code, HSE06 single point with band energies (20 atoms, 30 k-points, bands at 4 k-points): 3.0 min on 32 vCPUs (Intel Xeon).", "Our DFT code, r²SCAN DFPT Γ-point phonons, permittivity and Born charges with their ground state (20 atoms, 50 k-points, further k-points of its own for the field's response): 1.8 min on 16 vCPUs (AMD EPYC).", "pydefect, finite-size charge corrections, 17 runs: 1 to 3 s each on 4 vCPUs, summing to 37 s.", "Its runs, timed or not, include those on the perfect crystal, and any on an element, but not those behind its hull of competing phases."]}}